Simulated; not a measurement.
{"formula": "Nd4Si2O7Se3", "space_group": "I4_1/amd", "property": "effective masses", "method": {"name": "r²SCAN without spin–orbit coupling or phonons, as the bare bands' conductivity masses, averaged over each edge's carriers at 300 K", "program": "Our DFT code and BoltzTraP2 26.3.1", "known_error": "We have no test with 4f electrons in the core, and in our tests against HSE06 with spin–orbit coupling, r²SCAN's mean masses were 8% off for the electrons of 12 semiconductors and 13% off for the holes of nine, which were mostly too light."}, "notes": ["A carrier's mass is the harmonic mean over directions.", "The distance to the next band is the least at one k-point, among the states within 0.1 eV of the edge.", "Real 4f levels, which are left out, can lie within the gap, and then take the place of a band edge.", "Coordinates of k are in the reciprocal axes of the conventional cell.", "The remaining notes are on the crystal's structure and ground state.", "Nd is calculated as trivalent, with its 4f electrons held in the core, so their moment and levels are left out. Its PAW file is pslibrary's, regenerated with an added f projector that was set by agreement with VASP.", "The gap in r²SCAN is usually too narrow, but the 4f levels that are left out, above all Pr's and Tb's, can really lie inside a wide gap, and make the real one narrower still."], "caution": "Some of these results are doubtful; see the notes after them.", "values": {"electron_mass_mₑ": 1.8, "electron_masses_by_direction_mₑ": {"in the ab plane": 3.2, "along c": 0.99}, "electron_density_of_states_mass_mₑ": 4.0, "effective_density_of_conduction_states_at_300_K_per_cm3": 2e+20, "conduction_bottom_at": "near k = (0.31, 0.31, 0)", "distance_to_the_next_conduction_band_eV": 0.0, "hole_mass_mₑ": 1.1, "hole_masses_by_direction_mₑ": {"in the ab plane": 1.3, "along c": 0.91}, "hole_density_of_states_mass_mₑ": 1.0, "effective_density_of_valence_states_at_300_K_per_cm3": 2.6e+19, "valence_top_at": "Γ", "distance_to_the_next_valence_band_eV": 0.13}, "structure": {"origin_choice": 2, "cell": {"a": 12.124, "c": 14.471}, "sites": [["Nd", "16g", 0.1723, 0.4223, 0.875], ["Nd", "16h", 0, 0.0098, 0.334], ["Si", "16h", 0, 0.1258, 0.0938], ["O", "8e", 0, 0.25, 0.1393], ["O", "16h", 0, 0.0242, 0.1695], ["O", "32i", 0.1177, 0.1093, 0.0412], ["Se", "4a", 0, 0.75, 0.125], ["Se", "4b", 0, 0.25, 0.375], ["Se", "16f", 0.3535, 0, 0]], "relaxed_in": "r²SCAN", "starting_structure": "a calculated one from the Materials Project"}, "ground_state": {"method": "r²SCAN", "program": "our DFT code", "energy_above_hull_meV_per_atom": 0, "magnetic_order_without_4f_moments": "none"}, "notes_on_the_results": {"notes": ["HSE06 puts the conduction bottom at Γ, so the electrons' masses may differ from these."]}, "run_times": {"this_property": ["Our DFT code, r²SCAN single point with band energies, 5 runs (64 atoms, 2×2×2 k-mesh): from 16 s (bands at 12 k-points) to 6.6 min (bands at 320 k-points) on 16 vCPUs (AMD EPYC), summing to 16 min.", "Our DFT code, r²SCAN single point with band energies (64 atoms, 2×2×2 k-mesh, bands at 1 k-point): 35 s on 4 vCPUs (AMD EPYC).", "BoltzTraP2, band interpolation and Boltzmann transport (64 atoms, 10 bands, 241 irreducible k-points): 3 s on 4 vCPUs (AMD EPYC).", "Together these used 4.2 vCPU-hours."]}}